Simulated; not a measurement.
{"formula": "C7H8N2O8", "space_group": "P-1", "property": "spin–orbit splittings at the band edges", "method": {"name": "r²SCAN with spin–orbit coupling", "program": "dft", "known_error": "In our tests on 11 semiconductors with no atom heavier than tellurium, r²SCAN's split-off energies were typically 5% under the measured ones (in Carrier and Wei, arXiv:cond-mat/0403409), while its gaps are usually too narrow, and its spin splittings have had only one test against measurement (Sakano et al., arXiv:1205.3005)."}, "notes": ["The bands, and so the gap, were made self-consistent with spin–orbit coupling, with no atom moved.", "The crystal has an inversion, which with time reversal keeps every level twofold, so no band's spins are split.", "Coordinates of k are in the reciprocal axes of the conventional cell.", "The remaining notes are on the crystal's structure and ground state.", "In a crystal of molecules, the gap in r²SCAN+rVV10 was typically 35 to 45% narrower than by G₀W₀ in our tests."], "values": {"r²SCAN_gap_without_the_coupling_eV": 2.82, "r²SCAN_gap_with_the_coupling_eV": 2.82, "valence_top_at": "near k = (0.29, 0.13, −0.08)", "conduction_bottom_at": "Γ", "valence_spin_splitting_meV": 0, "valence_spin_splitting_coefficient_α_eV_Å": 0, "conduction_spin_splitting_meV": 0, "conduction_spin_splitting_coefficient_α_eV_Å": 0}, "structure": {"cell": {"a": 5.095, "b": 6.6, "c": 13.598, "alpha": 93.45, "beta": 91.92, "gamma": 103.39}, "sites": [["C", "2i", 0.0543, 0.2499, 0.4093], ["C", "2i", 0.0838, 0.6201, 0.1131], ["C", "2i", 0.1185, 0.2564, 0.3019], ["C", "2i", 0.1506, 0.4453, 0.1663], ["C", "2i", 0.2777, 0.1327, 0.2582], ["C", "2i", 0.3235, 0.3315, 0.1255], ["C", "2i", 0.3382, 0.9504, 0.3076], ["H", "2i", 0.1514, 0.1846, 0.8853], ["H", "2i", 0.2005, 0.9106, 0.9746], ["H", "2i", 0.2242, 0.8268, 0.5017], ["H", "2i", 0.2031, 0.4566, 0.6957], ["H", "2i", 0.3094, 0.3934, 0.5933], ["H", "2i", 0.3774, 0.9628, 0.8836], ["H", "2i", 0.414, 0.3662, 0.0557], ["H", "2i", 0.4332, 0.2602, 0.7011], ["O", "2i", 0.1126, 0.3098, 0.8495], ["O", "2i", 0.2005, 0.824, 0.5739], ["O", "2i", 0.21, 0.6863, 0.0421], ["O", "2i", 0.235, 0.3241, 0.4707], ["O", "2i", 0.2283, -0.0003, 0.9194], ["O", "2i", 0.2238, 0.8936, 0.3828], ["O", "2i", 0.3594, 0.4224, 0.6638], ["O", "2i", 0.4912, 0.1329, 0.7381], ["N", "2i", 0.0482, 0.407, 0.2541], ["N", "2i", 0.3795, 0.1729, 0.1707]], "relaxed_in": "r²SCAN+rVV10", "starting_structure": "a measured one from the Crystallography Open Database"}, "ground_state": {"method": "r²SCAN+rVV10", "program": "dft", "energy_above_hull_meV_per_atom": 161, "magnetic_order": "none"}, "notes_on_the_results": {"notes": ["Without the coupling, neither edge is a threefold level that lies clear of the other bands, so no split-off energy is given.", "The remaining notes are on the crystal's structure and ground state.", "Its volume ends 6% smaller than in the measured structure from which it began. The calculation leaves out thermal and zero-point expansion."]}, "run_times": {"this_property": ["r²SCAN single point, 2 runs (50 atoms): 5 s (24 k-points) and 17 s (100 k-points) on 16 vCPUs (AMD EPYC).", "r²SCAN single point with band energies, 2 runs (50 atoms, 24 k-points): 13 s (bands at 53 k-points) and 15 s (bands at 102 k-points) on 16 vCPUs (AMD EPYC).", "r²SCAN+SOC single point with band energies (50 atoms, 24 k-points, with a search for the band edges over many further k-points): 21 s on 16 vCPUs (AMD EPYC).", "Together these used 19 vCPU-minutes."]}}